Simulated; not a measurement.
{"formula": "CdCl2·H2O", "space_group": "Cmcm", "property": "spin–orbit splittings at the band edges", "method": {"name": "r²SCAN with spin–orbit coupling", "program": "dft", "known_error": "In our tests on 11 semiconductors with no atom heavier than tellurium, r²SCAN's split-off energies were typically 5% under the measured ones (in Carrier and Wei, arXiv:cond-mat/0403409), while its gaps are usually too narrow, and its spin splittings have had only one test against measurement (Sakano et al., arXiv:1205.3005)."}, "notes": ["The bands, and so the gap, were made self-consistent with spin–orbit coupling, with no atom moved.", "The crystal has an inversion, which with time reversal keeps every level twofold, so no band's spins are split.", "Coordinates of k are in the reciprocal axes of the conventional cell.", "The remaining notes are on the crystal's structure and ground state.", "The gap in r²SCAN+rVV10 is typically 20 to 30% too narrow, by our tests."], "caution": "The crystal's structure or ground state is in some doubt; see the notes after the results.", "structure": {"cell": {"a": 10.335, "b": 5.696, "c": 6.558}, "sites": [["Cd", "4a", 0, 0, 0], ["O", "4c", 0, 0.3226, 0.25], ["H", "8g", 0.075, 0.4275, 0.25], ["Cl", "8g", 0.1628, 0.8113, 0.25]], "relaxed_in": "r²SCAN+rVV10", "starting_structure": "a calculated one from the Alexandria database"}, "values": {"r²SCAN_gap_without_the_coupling_eV": 3.72, "r²SCAN_gap_with_the_coupling_eV": 3.72, "valence_top_at": "near k = (0.01, 0.64, 0.03)", "conduction_bottom_at": "Γ", "valence_spin_splitting_meV": 0, "valence_spin_splitting_coefficient_α_eV_Å": 0, "conduction_spin_splitting_meV": 0, "conduction_spin_splitting_coefficient_α_eV_Å": 0}, "ground_state": {"method": "r²SCAN+rVV10", "program": "dft", "energy_above_hull_meV_per_atom": 43, "magnetic_order": "none"}, "notes_on_the_results": {"notes": ["Without the coupling, neither edge is a threefold level that lies clear of the other bands, so no split-off energy is given.", "The remaining notes are on the crystal's structure and ground state.", "The crystal's relaxation moved far from the starting structure."]}, "run_times": {"this_property": ["r²SCAN single point, 2 runs (12 atoms): 6 s (48 k-points) and 15 s (240 k-points) on 4 vCPUs (Intel Xeon).", "r²SCAN single point with band energies, 2 runs (12 atoms, 48 k-points): 9 s (bands at 21 k-points) and 14 s (bands at 77 k-points) on 4 vCPUs (Intel Xeon).", "r²SCAN+SOC single point with band energies (12 atoms, 48 k-points, with a search for the band edges over many further k-points): 5 s on 16 vCPUs (AMD EPYC).", "Together these used 4.3 vCPU-minutes."]}}